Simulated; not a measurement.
{"property": "XPS core-level shifts at a defect", "host": "SiGe, ordered as zinc blende (the real alloy is random)", "formula": "SiGe", "space_group": "F-43m", "defect": "Hg on a site of Si", "symbol": "Hg_Si(-2)", "charge": -2, "series": ["Core-level shifts of the host's atoms around a guest on a site of Si in SiGe, ordered as zinc blende (the real alloy is random)"], "method": "Every value is calculated by DFT, and not measured, in the plane-wave PAW program VASP 6.6.1. The cell has 216 sites, on a lattice from r²SCAN in our DFT code, with one mean-value k-point, a cutoff of 410 eV, a finer grid for the density than usual and the PAW files Ge_GW, Hg and Si_GW. The Ge that gets a hole has Ge_d_GW instead, whose d shell is in the valence, both with the hole and without, but not in the relaxation or the table of atoms. The start is the lowest state of this charge in an earlier search of many sites, shapes and spins, in r²SCAN and HSE06. Its relaxation is in the meta-GGA r²SCAN, as a closed shell. That state's bonds, charges and core levels are used to choose at most three atoms, within 5.5 Å of the defect. On that structure, r²SCAN, the screened hybrid HSE06 and the GGA PBEsol give each one's binding energy as the difference of two total energies (ΔSCF), without and with a whole core hole. Its electron leaves the cell, the valence electrons relax, and the atoms and the other core electrons are held. The hole has no spin, and there is no spin–orbit coupling. Such an energy holds a constant of the PAW file, so only its shift is given, from a reference in the same supercell. Our own code aligns each cell with the perfect one by its far atoms' core levels, and takes out the potential of a charged defect's images, as Kumagai and Oba's point charges (Phys. Rev. B 89, 195205) in the crystal's calculated static permittivity. Bader charges are from critic2, with the smooth valence density summed in the whole density's basins, so they can differ from all-electron ones. The warm-ups start from neutral atoms' density, which in a charged cell draws a harmless warning from VASP's mixer (BRMIX).", "definitions": "A positive shift is to a higher binding energy. It's that between two peaks of one sample, with one Fermi level, in the limit of few defects. A defect that moves the Fermi level also moves all the peaks together, which isn't counted. A charged defect's own potential is counted, with no screening by free carriers or by a nearby defect of the other sign. The initial-state part is from the Kohn–Sham core level in the ground state, and the screening part is the rest, which is negative where the electrons screen the hole better than at the reference. The final state is the one that an SCF with a closed shell reached, and there are no satellites, widths or intensities. Few atoms lie beside a dilute defect, so a shift doesn't show that its peak could be seen. A small v is a vacancy.", "lab_check": "This method missed its lab check, whose mark was a mean miss of 25%. On 36 shifts of a host's atom with one or two known bonds changed, r²SCAN's mean miss was 0.63 eV, or 56% of the measured shifts' mean size (59% in HSE06 and 52% in PBEsol). Of the 34 that were measured at 0.3 eV or more, it gave 33 the right sign and 1 almost no shift, but it gave the smaller shift of Si–H in silicon the wrong sign. All are lines of O, C, Si, Ge or As, so no metal's line was checked, and none was measured at a lone defect in a bulk crystal. They are of the same bond at a surface, at an interface or in a film, where its strain, screening and charge differ. Our shift was too large in 13 of the 14 where our defect was charged (mostly O–H), and too small in 15 of the 22 where it was neutral. On 6 shifts between two forms of a guest, mostly in heavily doped or implanted samples, r²SCAN's mean miss was 2.55 eV (89%), with every sign right. Most of that miss is from two shifts in SiO₂ between forms of opposite charge, which it made about 2.5 times too large.", "known_error": "In our tests in r²SCAN, a cell about twice as large moved 35 shifts at 16 charged defects by a mean 0.02 eV (1.5% of their mean size) and at most 0.08, and 12 shifts at 6 neutral ones by a mean 0.04 eV (6%) and at most 0.15, at a deep defect in silicon. A cutoff of 600 eV with harder PAW files for the light elements moved 20 shifts by a mean 0.01 eV (0.7%). Like atoms' core levels in the perfect cells differ by up to 0.04 eV, and mostly by under 0.01, so a shift of under 0.1 eV means little. Searching 47 defects again, with three times the random moves, found a state that was over 0.1 eV lower at 5 of their 154 stable charges (3%), all in oxides.", "notes": ["Hg's own line isn't given, as this defect is the reference for Hg's other forms in this crystal.", "With one k-point, atoms that should be alike beside a deep defect in silicon can differ in their places and shifts, and the most shifted of them is the one given. This host's narrow gap probably gives it the same error.", "In our tests on a few gas molecules, the frozen core of this PAW file for Si made Si 2p shifts about 10% larger than all-electron ΔSCF's in PySCF with bonds to F or Cl, and about 20% with bonds to O."], "lines": [{"line": "Ge 2p", "atom": "Ge3", "which": "the Ge whose bonds the defect changes most, or one of several such, which is on or near a site of its own, 2.5 Å from the nearest part of the defect", "neighbours_in_r²SCAN": "3 Si at 2.37 Å and 1 Hg at 2.51 Å", "against": "the line of Ge in the perfect crystal", "shift_eV": {"r²SCAN": -1.14, "HSE06": -1.16, "PBEsol": -1.03}, "agreement_between_methods": "The three methods agree on the sign. They span 0.13 eV, or 12% of their mean size.", "parts_in_r²SCAN_eV": {"initial_state": -1.08, "screening": -0.06}, "alignment_and_images_included_in_r²SCAN_eV": -0.38, "reference_sites_in_r²SCAN": [{"neighbours": "4 Si at 2.40 Å", "Bader_charge_e": -0.35}]}, {"line": "Si 2p", "atom": "Si8", "which": "of the Si at and around the defect, the one with the largest initial-state shift, which is on or near a site of its own, 3.9 Å from the nearest part of the defect", "neighbours_in_r²SCAN": "4 Ge at 2.37 to 2.41 Å", "against": "the line of Si in the perfect crystal", "shift_eV": {"r²SCAN": -0.58, "HSE06": -0.59, "PBEsol": -0.55}, "agreement_between_methods": "The three methods agree on the sign. They span 0.04 eV, or 7% of their mean size.", "parts_in_r²SCAN_eV": {"initial_state": -0.57, "screening": -0.01}, "alignment_and_images_included_in_r²SCAN_eV": -0.37, "reference_sites_in_r²SCAN": [{"neighbours": "4 Ge at 2.40 Å", "Bader_charge_e": 0.35}]}], "structure_in_r²SCAN": {"shape": "One Hg lies on a 4-fold site of Si, with 4 Ge at 2.51 Å.", "largest_force_eV_per_Å": 0.03, "triplet_above_the_closed_shell_at_this_structure_and_k_point_eV": 0.78, "nearest_and_most_shifted_atoms": {"columns": "atom, x, y and z (Å from the defect's middle), and initial-state shift (eV; Ge 2p and Si 2p) from its own site in the perfect crystal, or for one of the defect's own atoms from its reference. The initial-state shifts of Ge are rough here, with the d shell frozen, which has moved them by up to 0.6 eV, or more than their size", "rows": ["Hg1 0.000 0.000 0.000 –", "Ge2 -1.446 1.446 1.453 -1.16", "Ge3 -1.446 -1.453 -1.446 -1.16", "Ge4 1.454 1.446 -1.446 -1.16", "Ge5 1.450 -1.450 1.449 -1.11", "Si6 -2.787 2.787 0.037 -0.57", "Si7 0.038 2.787 -2.788 -0.57", "Si8 -2.787 -0.038 -2.788 -0.57", "Si9 0.033 -2.789 2.789 -0.57", "Si10 2.789 -2.789 0.032 -0.57", "Si11 2.790 -0.033 2.789 -0.57", "Si12 -0.037 2.794 2.793 -0.57", "Si13 -2.793 0.037 2.793 -0.57", "Si14 -2.793 -2.794 -0.038 -0.57", "Si15 2.793 0.037 -2.794 -0.57", "Si16 2.794 2.794 -0.038 -0.57"]}, "primitive_cell_Å": ["2.7734 -2.7734 0.0000", "-2.7734 0.0000 -2.7734", "2.7734 2.7734 0.0000"], "supercell_matrix": [[3, 6, 3], [3, 0, 3], [3, 0, -3]], "nearest_image_Å": 16.6}, "run_times": ["r²SCAN relaxation in VASP, with core levels and a triplet's single point (216 atoms): 738 s on 16 vCPUs (Intel Xeon).", "r²SCAN relaxation of the perfect cell in VASP, with core levels (216 atoms): 697 s on 16 vCPUs (AMD EPYC).", "r²SCAN single point in VASP, and its Bader charges in critic2, 2 runs (216 atoms): 859 to 978 s each on 16 vCPUs (AMD EPYC).", "r²SCAN single points without a core hole and with each, in VASP, from a semilocal warm-up, 4 runs (216 atoms): 631 to 1,031 s each on 16 vCPUs (AMD EPYC, Intel Xeon).", "HSE06 single point without a core hole, in VASP, from a semilocal warm-up, 4 runs (216 atoms): 1,631 to 1,895 s each on 16 vCPUs (AMD EPYC, Intel Xeon).", "HSE06 single point with a core hole, in VASP, from a semilocal warm-up, 4 runs (216 atoms): 1,538 to 2,531 s each on 16 vCPUs (AMD EPYC).", "PBEsol single points without a core hole and with each, in VASP, from a semilocal warm-up, 4 runs (216 atoms): 280 to 641 s each on 16 vCPUs (AMD EPYC, Intel Xeon).", "PBEsol single point without a core hole, in VASP, from a semilocal warm-up (216 atoms): 227 s on 16 vCPUs (Intel Xeon)."]}